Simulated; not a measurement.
{"formula": "Cs2OsBr5Cl", "space_group": "I4mm", "property": "effective masses", "method": {"name": "r²SCAN+rVV10 without spin–orbit coupling or phonons, as the bare bands' conductivity masses, averaged over each edge's carriers at 300 K", "program": "The DFT code and BoltzTraP2 26.3.1"}, "notes": ["A carrier's mass is the harmonic mean over directions.", "The distance to the next band is the least at one k-point, among the states within 0.1 eV of the edge.", "The moments are held in their order, which a real crystal may have lost at 300 K. Another order, even of nearly the same energy, can halve or double a heavy mass.", "Values are capped at 50 mₑ. A heavier mass is only rough, and the interpolation's noise can make it far too light.", "The remaining notes are on the crystal's structure and ground state.", "The ground state's two gaps alone don't show whether spin–orbit coupling has inverted the bands.", "Without a U, the gap in r²SCAN+rVV10 of a compound with moments on an open d shell can be several times too narrow.", "With spin–orbit coupling a gap in r²SCAN+rVV10 is usually too narrow, unless the bands are inverted, so it needn't be nearer the real one than the gap without.", "The magnetic orders were compared without spin–orbit coupling, which is strong on Os, and can change which is lowest.", "r²SCAN+rVV10 can choose the wrong magnetic order, or give one to a crystal that really has none."], "caution": "Some of these results are doubtful; see the notes after them.", "values": {"electron_mass_mₑ": 16, "electron_masses_by_direction_mₑ": {"in the ab plane": 17, "along c": 16}, "electron_density_of_states_mass_mₑ": 12, "effective_density_of_conduction_states_at_300_K_per_cm3": 1e+21, "distance_to_the_next_conduction_band_of_its_spin_eV": 0.0, "hole_mass_mₑ": 2.5, "hole_masses_by_direction_mₑ": {"in the ab plane": 1.7, "along c": "over 50"}, "hole_density_of_states_mass_mₑ": 3.4, "effective_density_of_valence_states_at_300_K_per_cm3": 1.6e+20, "distance_to_the_next_valence_band_of_its_spin_eV": 0.44}, "structure": {"cell": {"a": 7.55, "c": 10.267}, "sites": [["Cs", "4b", 0, 0.5, 0], ["Os", "2a", 0, 0, 0.2504], ["Br", "2a", 0, 0, 0.01], ["Br", "8c", 0.2355, 0.2355, 0.2501], ["Cl", "2a", 0, 0, 0.4764]], "relaxed_in": "r²SCAN+rVV10", "starting_structure": "a calculated one from the Alexandria database"}, "ground_state": {"method": "r²SCAN+rVV10", "program": "dft", "energy_above_hull_meV_per_atom": 1, "magnetic_order": "antiferromagnetic"}, "notes_on_the_results": {"notes": ["Spin–orbit coupling, which is left out, takes much of r²SCAN+rVV10's gap, so the real masses may be far from these, and even several times lighter.", "Holes: 1.69 mₑ in the ab plane and 1200 along c, with a harmonic mean of 2.54. Their density-of-states mass, with all bands and valleys, is 3.39 mₑ. At the edge's own wavevector, the next band of its spin lies 0.44 eV lower. Among the states within 0.1 eV of the edge, that vertical distance is no smaller.", "The gap of these bands, 0.34 eV, is well under HSE06's, 1.44, so their edges may be other states than the real ones, or have other shapes.", "The magnetic cell is twice as large as the crystal's primitive cell. That folds the bands, so the next band can be the same one, brought from another wavevector.", "The remaining notes are on the crystal's structure and ground state.", "By the formula's charges, its Os has four 5d electrons, and in an octahedron spin–orbit coupling usually leaves such an ion with no moment (J = 0). So the real crystal may well have no moments on Os, and no order of them. In our tests K₂OsBr₆ and Ba₂YIrO₆ kept their moments even with the coupling, though both are really non-magnetic (Warzanowski et al., doi:10.1103/PhysRevB.108.125120, 2023; and Hammerath et al., arXiv:1707.06027, 2017)."], "on_the_method": {"known_error": "We have no test on magnets or on bands as narrow as its electrons', whose masses depend strongly on the functional, and whose real carriers often hop as small polarons."}}, "run_times": {"this_property": ["r²SCAN+rVV10 single point with band energies, 5 runs (18 atoms, 64 k-points, spin-polarised): from 16 s (bands at 18 k-points) to 2.8 min (bands at 320 k-points) on 16 vCPUs, summing to 5.4 min.", "BoltzTraP2, band interpolation and Boltzmann transport (18 atoms, 8 bands, 141 irreducible k-points): 5 s on 4 vCPUs (Intel Xeon).", "Together these used 86 vCPU-minutes."]}}